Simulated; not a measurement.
{"formula": "MgSnO3", "space_group": "R3c", "property": "lattice thermal conductivity", "of": {"temperature_K": 600}, "method": {"name": "the phonons' Boltzmann equation with three-phonon, four-phonon and isotope scattering, and wave-like tunnelling between branches, on forces from r²SCAN", "program": "The DFT code, phono3py 4.13 and FourPhonon 1.3, with our own scripts for the force constants", "known_error": "In our test of r²SCAN near 300 K on 44 crystals that are bonded in three dimensions, it lay typically 13% above single crystals' measured values and 50% above polycrystals', and one in ten was off by a factor of 2."}, "notes": ["The crystal is taken as perfectly ordered, and any mixing of its elements on one kind of site, as in a solid solution, would usually lower the conductivity, and greatly if their masses differ widely.", "The conductivity is a mean over directions, for the perfect lattice as it is at 0 K, whether or not that survives to this temperature.", "The force constants were fitted to the forces in 142 randomly displaced supercells, with Born charges found by perturbation theory with r²SCAN.", "The strongest bonds set the cubic forces' share, which says little of a loosely held atom.", "The carriers' medians are weighted by the heat that each mode carries, and that of the free path needn't be the product of the other two. These medians follow whichever modes still carry the heat, so more scattering can raise them.", "Branches are counted from the lowest at each wavevector.", "The phonons' mesh has 1,089 wavevectors, and a listed mode's share of the heat is that of all its equivalent wavevectors together. The modes nearest Γ also stand for the longer waves that the mesh misses, so their shares, and those of the lowest frequencies, depend on the mesh.", "Tunnelling between branches is in the conductivity, and is left out of the shares of the heat and of the medians.", "The grains' walls are taken to scatter every phonon. The values by axis within one grain have the bulk crystal's tunnelling.", "Wavevectors q are in the reciprocal axes of the conventional cell.", "The values leave out spin–orbit coupling.", "The remaining notes are on the crystal's structure and ground state.", "The gap in r²SCAN is typically 20 to 30% too narrow, by our tests."], "values": {"conductivity_W_per_m_K": 7.8, "conductivity_by_axis_W_per_m_K": {"a": 7.3, "b": 7.3, "c": 9.0}, "isotopically_pure_conductivity_W_per_m_K": 7.9, "conductivity_in_100_nm_grains_W_per_m_K": 5.2, "conductivity_by_axis_within_one_100_nm_grain_W_per_m_K": {"a": 5.0, "b": 5.0, "c": 5.7}, "frequency_below_which_heat_is_carried_in_100_nm_grains_cm-1": {"50%": 102, "90%": 264}, "percent_of_heat_by_the_lowest_three_branches_in_100_nm_grains": 82, "lattice_thermal_diffusivity_mm2_per_s": 2.3, "isochoric_heat_capacity_MJ_per_m3_K": 3.43, "heat_carriers": {"median_free_path_nm": 35, "median_speed_km_per_s": 3.9, "median_lifetime_ps": 8.7, "percent_of_heat_capacity_that_carries_half_the_heat": 0.6}, "frequency_below_which_heat_is_carried_cm-1": {"50%": 79, "90%": 163}, "percent_of_heat_by_frequency_cm-1": {"0 to 50": 25, "50 to 100": 38, "100 to 150": 23, "150 to 200": 6, "200 to 250": 1, "250 to 300": 1, "300 to 350": 2, "over 350": 4}, "percent_of_heat_by_branch": {"1": 34, "2": 23, "3": 31, "4": 2, "5": 1, "6": 2, "7 to 30": 6}, "modes_that_carry_the_most_heat": [{"branch": 3, "at": "q = (1/11, 0, 0)", "equivalent_wavevectors": 6, "frequency_cm-1": 49, "speed_km_per_s": 7.2, "lifetime_ps": 28, "percent_of_heat": 6.4}, {"branch": 3, "at": "q = (0, 0, 1/3)", "equivalent_wavevectors": 2, "frequency_cm-1": 55, "speed_km_per_s": 6.8, "lifetime_ps": 61, "percent_of_heat": 5.9}, {"branch": 1, "at": "q = (1/11, 0, 0)", "equivalent_wavevectors": 6, "frequency_cm-1": 27, "speed_km_per_s": 4.1, "lifetime_ps": 57, "percent_of_heat": 4.3}, {"branch": 1, "at": "q = (1/11, 0, 1/3)", "equivalent_wavevectors": 6, "frequency_cm-1": 42, "speed_km_per_s": 4.0, "lifetime_ps": 57, "percent_of_heat": 4.1}, {"branch": 1, "at": "q = (0, 1/11, 1/3)", "equivalent_wavevectors": 6, "frequency_cm-1": 42, "speed_km_per_s": 3.9, "lifetime_ps": 45, "percent_of_heat": 3.2}, {"branch": 3, "at": "q = (1/11, 0, 1/3)", "equivalent_wavevectors": 6, "frequency_cm-1": 74, "speed_km_per_s": 6.8, "lifetime_ps": 11, "percent_of_heat": 2.3}, {"branch": 2, "at": "q = (1/11, 0, 0)", "equivalent_wavevectors": 6, "frequency_cm-1": 28, "speed_km_per_s": 4.2, "lifetime_ps": 29, "percent_of_heat": 2.3}, {"branch": 3, "at": "q = (0, 1/11, 1/3)", "equivalent_wavevectors": 6, "frequency_cm-1": 74, "speed_km_per_s": 6.8, "lifetime_ps": 8.6, "percent_of_heat": 1.8}], "heat_capacity_weighted_anharmonic_linewidth_percent_of_frequency": 2.5, "cubic_forces_at_classical_thermal_displacements_percent_of_harmonic": 20, "four_phonon_percent_of_heat_carrying_phonons_scattering": 6, "tunnelling_percent_of_conductivity": 6}, "structure": {"cell": {"a": 5.238, "c": 14.04}, "sites": [["Mg", "6a", 0, 0, 0], ["Sn", "6a", 0, 0, 0.2091], ["O", "18b", 0.0355, 0.3635, 0.2741]], "relaxed_in": "r²SCAN", "starting_structure": "a calculated one from the Alexandria database"}, "ground_state": {"method": "r²SCAN", "program": "dft", "energy_above_hull_meV_per_atom": 6, "magnetic_order": "none"}, "notes_on_the_results": {"notes": ["The conductivity would be 6% higher without four-phonon scattering, and unchanged in the relaxation-time approximation.", "Our own correction for the longest sound waves, which phono3py's mesh samples poorly, gives 14% of the conductivity.", "Tunnelling isn't calculated again for the mean values without four-phonon scattering, with one isotope of each element and in grains, but is held at 0.47 W/(m K).", "By the fitted force constants, the lowest optical mode at Γ is 195 cm⁻¹, moving the atoms mostly along c, with 71% of its kinetic energy on Sn and 26% on Mg; and the lowest mode of the waves that double the cell, at q = (0, 1/2, 1), is 119 cm⁻¹, with 78% of its kinetic energy on Sn and 15% on O.", "A separate calculation of its harmonic spectrum, by frozen waves, found no imaginary mode at its own wavevectors."]}, "run_times": {"this_property": ["Drawing of randomly displaced supercells: 2 s on 4 vCPUs (AMD EPYC).", "r²SCAN single point, 144 runs: from 9 s (30 atoms, 12 k-points) to 32 s (40 atoms, 12 k-points) on 4 vCPUs (AMD EPYC), summing to 44 min.", "r²SCAN single point, 2 runs (50 atoms, 12 k-points): 10 to 12 s each on 16 vCPUs (AMD EPYC).", "r²SCAN DFPT permittivity and Born charges with their ground state (10 atoms, 108 k-points, further k-points of its own for the field's response): 30 s on 4 vCPUs (AMD EPYC).", "phono3py and FourPhonon, phonon Boltzmann transport with three-phonon scattering and randomly sampled four-phonon processes, after a fit of force constants to given forces (10 atoms, 1,089 three-phonon q-points): 4.3 min on 16 vCPUs (AMD EPYC).", "Together these used 4.2 vCPU-hours."]}}